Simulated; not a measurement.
{"formula": "MgHfAgAu", "space_group": "F-43m", "property": "plasma frequency and Fermi velocity", "method": {"name": "r²SCAN", "program": "The DFT code and BoltzTraP2 26.3.1", "known_error": "In our tests on 28 metals, its plasma frequencies missed the measured ones by 13% in the median and were mostly too high, most of all in the magnets Fe and FeSn, at 1.7 and 2.6 times the measured."}, "notes": ["BoltzTraP2 interpolated the bands from 104 irreducible k-points. The sums over the Fermi surface are at 300 K, without spin–orbit coupling. The plasma frequency is Drude's, unscreened. All electrons are taken to have one mean free path λ, which isn't calculated. Correlations that make electrons heavier are left out."], "structure": {"cell": {"a": 6.651}, "sites": [["Mg", "4a", 0, 0, 0], ["Hf", "4b", 0.5, 0.5, 0.5], ["Ag", "4c", 0.25, 0.25, 0.25], ["Au", "4d", 0.75, 0.75, 0.75]], "relaxed_in": "r²SCAN", "starting_structure": "a calculated one from the Alexandria database"}, "values": {"plasma_frequency_eV": 4.96, "rms_fermi_velocity_1e5_m_per_s": 6.5, "resistivity_times_mean_free_path_1e-16_ohm_m2": 13.6}, "ground_state": {"method": "r²SCAN", "program": "dft", "energy_above_hull_meV_per_atom": 47, "magnetic_order": "none"}, "notes_on_the_results": {"notes": ["On their own k-mesh, these sums have 0.41 states per eV and atom at the Fermi level."]}, "run_times": {"this_property": ["r²SCAN single point with band energies, 3 runs (4 atoms, 9×9×9 k-mesh): from 6 s (bands at 45 k-points) to 22 s (bands at 320 k-points) on 4 vCPUs (AMD EPYC), summing to 39 s.", "BoltzTraP2, band interpolation and Boltzmann transport, 2 runs (4 atoms, 3 bands): 10 s (45 irreducible k-points) and 10 s (104 irreducible k-points) on 4 vCPUs (AMD EPYC).", "Together these used 3.9 vCPU-minutes."]}}